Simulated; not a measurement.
{"material": "amorphous Si₉₃N₇ at 2.479 g/cm³", "family": "covalent amorphous films", "design": {"base": "Si", "second": "N", "second_percent": 7, "third": null, "third_percent": 0, "fourth": null, "fourth_percent": 0, "packing": 104}, "nominal_atomic_percent": {"N": 7.0, "Si": 93.0}, "method": "One cell of this glass, which learned potentials quenched from the melt and DFT then relaxed. One cell's values scatter about the glass's. Springs hindered gas molecules from forming while it was hot, and where there is Si they also hinder any O from bonding to C or H. The density is an input. So fast a quench leaves far more dangling bonds than a real film has, and the composition may really crystallise or unmix. VASP then calculated the cells in r²SCAN+rVV10 at one k-point, without spin. A cell counts as relaxed if no force is over 0.15 eV/Å. A learned potential proposes how the ions follow a strain or a field, and directions in which it slides are pinned. That can leave one cell's modulus a fifth too high. The moduli are Voigt's averages, an upper bound. Neighbours are counted within 0.4 Å of the sum of their covalent radii but not across four-membered rings, and their means are over the atoms other than hydrogen. The mean bond length averages each kind of bond's median, and leaves out bonds to hydrogen. The formation energy is from the elements' crystals and molecules, whose runs had their own cutoff and k-meshes, with no correction. The electrons' responses are plain r²SCAN's. The spectrum is of independent electrons on a finer mesh, with the empty bands raised by HSE06's shift. The index is at 633 nm, from ε∞ in a finite field, with that spectrum's dispersion. A defect's absorption can pull a cell's index below √ε∞.", "check_against_measurements": {"summary": "Against measurements on deposited films, at their measured densities, this method's mean error, and its root-mean-square error in a change, were: Young's modulus 15% high and 31% (9 cases, and 4 with no value); index 31% high and 76% (10 cases, and 7 with no value); dielectric constant κ 4% low and 23% (13 cases, and 1 with no value). Over amorphous materials of all sorts, they were 1% high and 2% for 50 bond lengths, and 1% high and 13% for 53 coordination numbers. The index did no better than predicting no change. No formation energy or thermal conductivity was compared.", "properties": {"Young's modulus": {"bar": "missed, with an error in a change of 31%, against a bar of 22% and 143% for predicting no change", "least_change_taken_as_resolved": "37%"}, "dielectric constant κ": {"bar": "missed, with an error in a change of 23%, against a bar of 15% and 40% for predicting no change", "least_change_taken_as_resolved": "27%"}, "mean bond length": {"bar": "missed, with an error in a change of 2.7% among films, against a bar of 2% and 22% for predicting no change", "least_change_taken_as_resolved": "4%"}, "mean coordination number": {"bar": "missed, with an error in a change of 13% (15% among films), against a bar of 10% and 69% for predicting no change", "least_change_taken_as_resolved": "17%"}}, "failed": {"refractive index": "an error in a change of 76%, against a bar of 3.5% and 18% for predicting no change"}}, "atoms_in_the_cell": {"N": 6, "Si": 92}, "density_g_per_cm3": 2.479, "youngs_modulus_gpa": 130.226, "mean_coordination": 3.959, "mean_bond_length_angstrom": 2.29, "formation_energy_ev_per_atom": 0.167, "pressure_gpa": 2.251, "bulk_modulus_gpa": 93.665, "shear_modulus_gpa": 51.34, "hse06_gap_between_levels_at_gamma_ev": 0.379, "failures": ["It gave no response to a field. Its gap in r²SCAN is under 0.25 eV, which is too narrow for a finite field."], "structure_from_the_learned_potential": {"cubic_cell_side_angstrom": 12.135, "positions_angstrom": {"N": [[6.5, 1.61, 2.33], [11.888, 9.963, 1.824], [1.486, 10.48, 4.058], [7.614, 7.604, 7.453], [1.375, 4.148, 11.232], [8.825, 5.442, 10.329]], "Si": [[12.097, 9.343, 7.073], [1.973, 8.243, 7.456], [6.394, 7.535, 3.932], [9.055, 0.672, 12.126], [0.581, 2.846, 3.588], [2.215, 12.087, 1.523], [3.774, 3.048, 1.026], [6.374, 5.18, 2.598], [8.53, 11.168, 3.684], [3.132, 1.286, 9.96], [3.844, 5.808, 9.989], [11.658, 11.472, 7.84], [2.481, 3.475, 4.665], [8.523, 9.581, 1.991], [8.407, 1.56, 7.521], [8.765, 4.236, 11.567], [0.333, 3.011, 8.02], [8.368, 10.48, 9.411], [5.437, 2.973, 2.801], [10.862, 9.066, 5.088], [4.544, 6.536, 4.921], [7.667, 2.089, 5.346], [10.917, 8.013, 8.577], [5.011, 11.077, 4.082], [2.93, 9.442, 9.288], [2.715, 11.742, 3.806], [3.066, 8.609, 1.824], [8.346, 7.332, 2.638], [1.926, 4.297, 6.802], [11.944, 4.497, 2.191], [8.623, 7.09, 10.862], [9.512, 5.512, 5.624], [7.21, 8.6, 6.046], [6.566, 9.718, 0.767], [10.35, 1.383, 1.745], [1.838, 5.835, 11.154], [0.608, 1.078, 6.784], [5.548, 11.555, 11.838], [9.915, 10.873, 11.144], [1.422, 3.615, 0.766], [10.073, 2.867, 8.521], [1.322, 9.998, 1.039], [6.794, 0.543, 3.712], [9.187, 4.989, 8.695], [3.614, 8.466, 5.844], [5.327, 9.956, 6.124], [9.31, 11.54, 7.551], [0.084, 7.449, 10.618], [5.534, 5.058, 6.396], [2.574, 1.235, 5.482], [12.12, 1.349, 11.192], [6.479, 7.746, 11.667], [6.855, 1.225, 0.644], [10.13, 7.097, 4.062], [5.304, 6.174, 0.818], [10.035, 2.356, 10.841], [4.631, 2.47, 8.618], [8.428, 5.183, 1.546], [6.792, 1.845, 9.246], [4.666, 8.008, 10.169], [2.784, 11.62, 8.431], [11.269, 1.829, 5.093], [5.569, 3.012, 5.214], [2.225, 8.895, 4.067], [5.01, 11.53, 7.747], [11.692, 6.726, 2.4], [5.255, 9.231, 2.617], [8.572, 8.252, 8.813], [8.887, 10.148, 5.707], [10.911, 6.025, 7.431], [11.949, 10.45, 3.518], [3.717, 9.547, 11.687], [4.929, 4.377, 11.56], [2.995, 6.36, 1.231], [3.725, 0.884, 0.059], [11.982, 11.386, 10.159], [7.688, 5.876, 7.077], [1.09, 6.876, 4.195], [9.839, 3.568, 2.428], [2.932, 5.547, 3.523], [1.163, 9.527, 10.897], [4.59, 1.373, 6.587], [0.926, 6.327, 6.558], [0.528, 1.526, 1.37], [3.93, 4.589, 8.023], [6.797, 3.03, 11.266], [6.386, 11.702, 9.648], [10.497, 9.532, 0.839], [9.528, 3.348, 4.725], [10.543, 0.161, 3.665], [10.614, 7.337, 0.187], [1.343, 2.803, 10.101]]}}, "structure_relaxed_by_dft": {"cubic_cell_side_angstrom": 12.135, "positions_angstrom": {"N": [[6.538, 1.639, 2.357], [11.907, 9.915, 1.816], [1.456, 10.482, 4.074], [7.593, 7.592, 7.471], [1.317, 4.162, 11.225], [8.846, 5.447, 10.308]], "Si": [[12.1, 9.373, 7.06], [1.95, 8.224, 7.402], [6.397, 7.516, 3.914], [9.057, 0.676, 12.087], [0.626, 2.846, 3.604], [2.212, 12.092, 1.532], [3.755, 3.029, 1.034], [6.429, 5.174, 2.564], [8.516, 11.172, 3.714], [3.132, 1.286, 9.961], [3.82, 5.79, 10.015], [11.653, 11.491, 7.836], [2.545, 3.44, 4.688], [8.518, 9.62, 1.992], [8.412, 1.558, 7.518], [8.772, 4.241, 11.547], [0.333, 3.012, 8.014], [8.363, 10.473, 9.412], [5.464, 3.0, 2.812], [10.867, 9.051, 5.089], [4.546, 6.529, 4.92], [7.662, 2.09, 5.357], [10.887, 8.049, 8.543], [4.994, 11.092, 4.093], [2.956, 9.391, 9.242], [2.695, 11.751, 3.818], [3.087, 8.59, 1.878], [8.359, 7.373, 2.63], [1.917, 4.288, 6.793], [11.963, 4.48, 2.212], [8.596, 7.086, 10.856], [9.453, 5.504, 5.599], [7.225, 8.588, 6.04], [6.554, 9.747, 0.774], [10.346, 1.37, 1.717], [1.805, 5.848, 11.148], [0.606, 1.08, 6.775], [5.603, 11.625, 11.883], [9.921, 10.859, 11.136], [1.412, 3.606, 0.754], [10.079, 2.853, 8.521], [1.349, 9.997, 1.04], [6.788, 0.546, 3.735], [9.202, 4.987, 8.675], [3.632, 8.48, 5.832], [5.355, 9.969, 6.132], [9.297, 11.537, 7.548], [0.053, 7.474, 10.584], [5.51, 5.057, 6.432], [2.592, 1.211, 5.526], [0.01, 1.371, 11.148], [6.47, 7.765, 11.683], [6.893, 1.26, 0.665], [10.126, 7.084, 4.062], [5.309, 6.17, 0.818], [10.049, 2.369, 10.839], [4.644, 2.461, 8.63], [8.511, 5.232, 1.524], [6.815, 1.859, 9.253], [4.612, 7.987, 10.223], [2.78, 11.602, 8.428], [11.285, 1.823, 5.075], [5.557, 3.014, 5.229], [2.209, 8.902, 4.083], [5.044, 11.508, 7.798], [11.692, 6.709, 2.39], [5.265, 9.242, 2.639], [8.551, 8.256, 8.827], [8.895, 10.124, 5.721], [10.87, 6.049, 7.39], [11.924, 10.432, 3.512], [3.603, 9.573, 11.724], [4.915, 4.358, 11.58], [2.99, 6.358, 1.225], [3.736, 0.863, 0.059], [11.98, 11.394, 10.154], [7.658, 5.858, 7.09], [1.106, 6.866, 4.173], [9.849, 3.557, 2.419], [2.948, 5.522, 3.518], [1.161, 9.548, 10.879], [4.621, 1.345, 6.606], [0.895, 6.295, 6.522], [0.521, 1.528, 1.346], [3.901, 4.575, 8.046], [6.804, 3.04, 11.28], [6.414, 11.717, 9.688], [10.491, 9.535, 0.838], [9.533, 3.331, 4.718], [10.535, 0.154, 3.64], [10.581, 7.35, 0.179], [1.36, 2.82, 10.073]]}}, "run_times": ["melt and quenches on learned NEPs in LAMMPS, and an anneal on PET-MAD-S 1.6, 6 runs (98 to 104 atoms): 4,219 to 4,647 s each on 4 vCPUs (AMD EPYC).", "r²SCAN+rVV10 relaxation in VASP, 6 runs (98 to 104 atoms): 282 to 1,615 s each on 16 vCPUs (AMD EPYC, Intel Xeon).", "r²SCAN response to a field in VASP (104 atoms): 1,263 s on 16 vCPUs (Intel Xeon).", "r²SCAN+rVV10 force constants in VASP (104 atoms): 1,137 s on 16 vCPUs (AMD EPYC).", "r²SCAN+rVV10 elastic constants in VASP, 6 runs (98 to 104 atoms): 795 to 2,096 s each on 16 vCPUs (AMD EPYC, Intel Xeon).", "HSE06 levels in VASP, 4 runs (98 to 104 atoms): 75 to 192 s each on 16 vCPUs (AMD EPYC).", "r²SCAN optical spectrum in VASP, 4 runs (98 to 104 atoms): 340 to 812 s each on 16 vCPUs (AMD EPYC).", "r²SCAN response to a field in VASP, with no result, 3 runs: 105 to 6,595 s each on 16 vCPUs (AMD EPYC)."]}